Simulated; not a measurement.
{"formula": "Ti4TaAl3", "space_group": "P4/mmm", "property": "optical response and colour of a metal", "method": {"name": "r²SCAN", "program": "dft", "known_error": "In our tests on 21 metals, its reflectance near 633 nm missed the measured one by 4 percentage points in the median, but by 19 to 28 in copper, TiN and AuAl₂, and in an earlier test by 38 in VN."}, "notes": ["The spectrum is that of independent particles, without local fields or spin–orbit coupling. The free electrons' damping isn't calculated, but taken as 0.1 eV. The transitions between bands are smeared by 0.1 eV, and their lifetimes, which would smooth peaks and dips, are left out.", "A reflectance is a flat surface's at normal incidence, and the colour is that of its mirror reflection in daylight. They and ε are means over polarisations. The film is free-standing and has that mean ε, and the sunlight is AM1.5G. The sphere is far smaller than the wavelength, and a value for a range is a mean over photon energy.", "These are the figures of the magnetic order that is given, and can change much with that order. The plasma energy and colour can be far off if the moments are false.", "The lowest plasmon is taken as the first energy at which ε₁ rises through zero with an ε₂ under 2, or under 5 if that zero is sharp. The strongest peak of energy loss can lie far higher. Over 8 eV ε₁ often grazes zero, so the plasmon can be many eV wide, and another zero could have counted. Its energy hasn't been tested against measurement."], "caution": "The crystal's structure or ground state is in some doubt; see the notes after the results.", "structure": {"cell": {"a": 4.09, "c": 7.848}, "sites": [["Ti", "4i", 0, 0.5, 0.252], ["Ta", "1a", 0, 0, 0], ["Al", "1b", 0, 0, 0.5], ["Al", "1c", 0.5, 0.5, 0], ["Al", "1d", 0.5, 0.5, 0.5]], "relaxed_in": "r²SCAN", "starting_structure": "a calculated one from the Alexandria database"}, "values": {"unscreened_plasma_energy_of_free_electrons_eV": 2.52, "least_unscreened_plasma_energy_over_polarisations_eV": 1.74, "polarisation_of_plasmon_and_onset": "across c", "lowest_plasmon_eV": 17.08, "interband_onset_eV": null, "reflectance_percent": {"450 nm": 53, "550 nm": 56, "633 nm": 55, "650 nm": 55}, "permittivity_at_633_nm": {"ε1": 0.83, "ε2": 22}, "interband_ε2": {"0.5 eV": 79, "0.75 eV": 49, "1 eV": 51, "1.25 eV": 45, "1.5 eV": 30, "2 eV": 23, "3 eV": 15, "5 eV": 7.6}, "colour_CIELAB": {"L*": 80, "a*": -1, "b*": 3, "C*": 3}, "sunlight_absorbed_by_an_opaque_piece_percent": 40, "daylight_through_a_10_nm_film_percent": 20, "width_of_hyperbolic_range_eV": 0.0, "absorption_of_a_small_sphere_in_water_um2_per_um3": {"400 to 700 nm": 14, "700 to 1350 nm": 4.2}, "mean_interband_ε2_from_800_to_2500_nm": 48}, "ground_state": {"method": "r²SCAN", "program": "dft", "energy_above_hull_meV_per_atom": 34, "magnetic_order": "antiferromagnetic", "kind_of_order_is_decided_in_this_method": false}, "notes_on_the_results": {"notes": ["The free electrons' plasma energy is 2.52 eV (2.8 across c and 1.7 along c). The plasmon is given for light polarised across c, where the crystal conducts best. That polarisation's ε₁ first rises through zero at 0.69 eV, but with an ε₂ of 53 that is too damped to count as a plasmon. The lowest zero that is sharp, or has little loss, is the plasmon at 17.08 eV.", "Up to 8 eV, the mean ε₂ of the transitions between bands has local peaks of 9.5 at 5.4 eV and 8.9 at 6.6 eV. For light polarised across c, the ε₂ of the transitions between bands is already over 1 at 0.3 eV, the lowest energy that is looked at, so no onset is given. A clear window, in which it stays under 1 just above the plasmon, is looked for only where the plasmon lies under 5 eV.", "At 633 nm, by axis, ε is 2.6 + 23i across c and −2.6 + 21i along c. Depending on the polarisation, it reflects 55% across c and 57% along c, a contrast of 2 points.", "The absorption of a small sphere of it in water has no strong, clear peak between 0.5 and 5 eV, but rises to 60 μm² per μm³ by 5 eV. The sphere's plasmon needs ε₁ near −3.5 and a small ε₂.", "From 1.61 eV to 2.12 eV, ε₁ is negative for one polarisation and positive for another, and that is the widest of several such stretches. But to count as hyperbolic it has to be larger in size than ε₂ in both, and no such range is 0.05 eV wide. Within that stretch it comes nearest at 1.96 eV, where ε is 2.6 + 23i across c and −2.6 + 21i along c.", "The remaining notes are on the crystal's structure and ground state.", "The magnetic order is undecided, since the lowest states are too close to rank with confidence. Only some starts reach its moments, and DFT often gives such a metal moments that the real one lacks, so this one's may not be real."]}, "run_times": {"this_property": ["r²SCAN single point with independent-particle optics (8 atoms, 648 k-points, 324-point k-mesh for the optics, 101 bands, k·p interpolation between the k-points, spin-polarised): 2.2 min on 4 vCPUs (AMD EPYC)."]}}